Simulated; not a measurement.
{"formula": "Ca5Ag2Ga", "space_group": "I4/mcm", "property": "surface energy and work function", "of": {"face": "(1 1 0)", "termination": "half a plane of Ca4Ag2, with Ag at 1.38 Å beneath it as cut"}, "method": {"name": "r²SCAN on a slab", "program": "dft", "known_error": "In our r²SCAN tests, work functions were 0.2 eV too low on average and up to 0.7 (37 faces of 16 crystals), and five elements' mean surface energies within 21% of measurement; compounds' are untested."}, "notes": ["The surface stress is rough: in our test on one face of a metal, it went from 0.8 to 1.9 N/m with the mesh and the thickness.", "The cut leaves half of one plane on each side, and a face that ends in a whole plane can have very different values.", "The cut breaks 16.8 Ca–Ca (3.52 to 4.11 Å), 12.0 Ca–Ag (3.15 to 3.22 Å), 4.8 Ca–Ga (3.32 Å) and 2.4 Ag–Ag (2.76 Å) bonds per nm², for the two new faces together.", "The slab is bare and stoichiometric. A learned potential (PET-OMat) chose its cut and starting positions, from which r²SCAN relaxed it. A reconstruction may have been missed, and no other thickness was tried."], "structure": {"cell": {"a": 7.949, "c": 14.802}, "sites": [["Ca", "4c", 0, 0, 0], ["Ca", "16l", 0.1723, 0.6723, 0.1466], ["Ag", "8h", 0.377, 0.877, 0], ["Ga", "4a", 0, 0, 0.25]], "relaxed_in": "r²SCAN", "starting_structure": "a calculated one from the Alexandria database", "slab": {"atoms": 32, "thickness_A": 11.2, "surface_cell": {"a": 9.29, "b": 9.29, "gamma": 105.6}}}, "values": {"surface_energy_J_per_m2": 0.78, "work_function_eV": 2.61, "tensile_surface_stress_averaged_over_directions_N_per_m": 0.5, "outer_atoms_move_out_from_slab_middle_A": {"Ca": -0.32, "Ag": -0.26}}, "ground_state": {"method": "r²SCAN", "program": "dft", "energy_above_hull_meV_per_atom": 0, "magnetic_order": "none"}, "notes_on_the_results": {"notes": ["Another cut of this face gives 0.73 J/m², as the mean of its two sides."]}, "run_times": {"this_property": ["The learned potential PET-OMat, first guess at the structure, which DFT may not use (16 atoms): 11 s on 4 vCPUs (AMD EPYC).", "The learned potential PET-OMat, screening and relaxations of candidate slabs, 4 runs (at most 112 atoms): from 59 s (1 face) to 3.5 min (13 faces) on 16 vCPUs, summing to 7.6 min.", "r²SCAN relaxation in a fixed cell, 7 runs (cell with vacuum): from 38 s (32 atoms, 16 k-points, 4 steps) to 3.1 min (64 atoms, 12 k-points, 5 steps) on 16 vCPUs (Intel Xeon), summing to 11 min.", "r²SCAN single point, 11 runs: from 36 s (16 atoms, 432 k-points) to 3.0 min (64 atoms, 24 k-points, cell with vacuum) on 16 vCPUs (Intel Xeon), summing to 17 min.", "Together these used 9.3 vCPU-hours.", "These runs were for 7 cuts of its faces together."]}}